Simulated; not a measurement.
{"formula": "CuNbO3", "space_group": "R-3c", "property": "spin–orbit splittings at the band edges", "method": {"name": "r²SCAN with spin–orbit coupling", "program": "dft", "known_error": "In our tests on 11 semiconductors with no atom heavier than tellurium, r²SCAN's split-off energies were typically 5% under the measured ones (in Carrier and Wei, arXiv:cond-mat/0403409), while its gaps are usually too narrow, and its spin splittings have had only one test against measurement (Sakano et al., arXiv:1205.3005)."}, "notes": ["The bands, and so the gap, were made self-consistent with spin–orbit coupling, with no atom moved.", "The crystal has an inversion, which with time reversal keeps every level twofold, so no band's spins are split.", "Coordinates of k are in the reciprocal axes of the conventional cell.", "The remaining notes are on the crystal's structure and ground state.", "r²SCAN binds monovalent Cu in oxides too weakly against divalent Cu and the metal, by about 0.1 eV for each Cu atom in our test against measurement. So it makes Cu₂O unstable against CuO and Cu, though the real one is stable.", "r²SCAN puts Cu's and Ag's filled d levels too high, so such a compound's gap is typically 0.8 to 1.5 eV too narrow, and can close."], "caution": "The crystal's structure or ground state is in some doubt; see the notes after the results.", "values": {"r²SCAN_gap_without_the_coupling_eV": 0.43, "r²SCAN_gap_with_the_coupling_eV": 0.41, "valence_top_at": "near k = (0, 0.46, 0.12)", "conduction_bottom_at": "zone-boundary point k = (0, 0.5, 1)", "valence_spin_splitting_meV": 0, "valence_spin_splitting_coefficient_α_eV_Å": 0, "conduction_spin_splitting_meV": 0, "conduction_spin_splitting_coefficient_α_eV_Å": 0}, "measured": ["Measured on NbCuO3 (C2/m): band gap 2.0 eV.", "Measured on CuNbO3 (phase not stated): band gap 2.0 eV (approximate)."], "structure": {"cell": {"a": 5.179, "c": 14.231}, "sites": [["Cu", "6a", 0, 0, 0.25], ["Nb", "6b", 0, 0, 0], ["O", "18e", 0.3809, 0, 0.25]], "relaxed_in": "r²SCAN", "starting_structure": "a calculated one from the Open Quantum Materials Database"}, "ground_state": {"method": "r²SCAN", "program": "dft", "energy_above_hull_meV_per_atom": 81, "magnetic_order": "none"}, "notes_on_the_results": {"notes": ["Without the coupling, neither edge is a threefold level that lies clear of the other bands, so no split-off energy is given.", "The remaining notes are on the crystal's structure and ground state.", "Another structure of this formula, a measured one (COD 1530352) in space group C2/m, lies 48 meV per atom below the crystal."]}, "run_times": {"this_property": ["r²SCAN+SOC single point with band energies (10 atoms, 162 k-points, with a search for the band edges over many further k-points): 12 s on 16 vCPUs (AMD EPYC)."]}}